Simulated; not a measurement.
{"material": "amorphous Ni₆₇Zr₃₃", "nominal_atomic_percent": {"Ni": 67.0, "Zr": 33.0}, "how_its_cells_were_made": "The learned potential PET-MAD-S 1.6 cooled 6 melts of about 100 atoms (starting temperature 1800 to 2000 K) at 14 to 16 K/ps, with its pressure corrected to DFT's, to 45% of their starting temperature, and then to 300 K in a few ps. VASP, in r²SCAN at one k-point, without spin, then relaxed each glass's atoms and volume at 0 K. So fast a quench leaves more disorder than a real glass has, and the composition may really crystallise or unmix.", "cell": "Number 2 of 6. One cell's values scatter about the glass's.", "atoms_in_the_cell": {"Ni": 67, "Zr": 33}, "structure": {"method": "A learned potential's quench, relaxed in r²SCAN by VASP.", "cubic_cell_side_angstrom": 11.257, "positions_angstrom": {"Ni": [[1.14, 5.07, 6.09], [9.41, 7.85, 7.02], [5.85, 5.96, 9.08], [9.34, 9.99, 8.02], [11.16, 2.94, 1.87], [3.52, 6.01, 8.76], [4.38, 0.53, 0.96], [1.9, 1.26, 4.08], [3.94, 11.15, 4.87], [10.0, 9.77, 5.69], [0.25, 5.32, 2.75], [5.58, 9.26, 1.44], [10.6, 0.34, 1.11], [7.06, 10.95, 8.23], [8.74, 5.82, 3.65], [8.13, 10.63, 4.3], [3.86, 2.87, 0.49], [7.25, 8.89, 11.07], [2.28, 3.63, 2.63], [7.95, 6.41, 10.41], [4.81, 0.87, 8.02], [7.69, 1.5, 10.26], [3.17, 1.0, 9.94], [2.76, 10.28, 8.5], [10.67, 2.27, 10.73], [6.76, 11.25, 0.59], [9.16, 2.47, 5.71], [5.56, 7.23, 11.03], [9.71, 4.88, 5.83], [4.12, 5.24, 10.92], [11.1, 0.73, 6.55], [10.75, 4.88, 9.78], [1.46, 2.54, 9.48], [8.65, 0.37, 6.48], [9.32, 7.94, 0.35], [9.44, 1.16, 8.58], [2.34, 6.06, 1.85], [3.45, 8.41, 4.9], [7.76, 6.73, 5.79], [2.58, 10.33, 11.25], [3.4, 4.81, 6.74], [10.57, 9.4, 3.43], [4.78, 4.49, 4.81], [4.79, 2.53, 6.2], [0.34, 9.43, 7.5], [5.79, 4.39, 7.24], [1.41, 8.84, 9.72], [1.38, 6.37, 9.67], [8.54, 8.23, 4.13], [7.27, 4.2, 2.27], [2.77, 3.3, 5.11], [9.35, 3.53, 3.4], [5.46, 1.71, 10.31], [4.35, 7.44, 2.52], [0.36, 6.73, 0.57], [5.99, 11.24, 2.9], [4.5, 8.09, 8.84], [8.86, 3.48, 9.79], [1.65, 4.54, 8.32], [1.43, 8.02, 3.01], [1.06, 10.72, 2.75], [10.98, 6.0, 7.62], [6.22, 6.26, 3.96], [7.55, 1.79, 3.51], [6.1, 2.21, 1.39], [10.13, 7.32, 2.42], [7.45, 9.36, 6.28]], "Zr": [[10.37, 7.69, 9.4], [7.26, 4.04, 5.02], [7.16, 8.28, 8.61], [2.09, 7.51, 7.36], [0.33, 3.37, 4.53], [10.26, 0.73, 3.92], [10.86, 7.12, 4.97], [10.74, 3.17, 7.76], [6.61, 4.17, 10.87], [5.27, 6.7, 6.44], [4.0, 3.4, 8.98], [8.72, 2.02, 1.25], [1.79, 1.37, 1.11], [0.58, 0.14, 9.35], [5.07, 10.31, 10.11], [9.0, 10.62, 10.41], [3.39, 9.99, 2.59], [5.96, 8.92, 4.13], [8.45, 9.92, 2.01], [8.31, 5.37, 7.99], [4.6, 9.74, 6.95], [2.72, 6.0, 4.33], [1.42, 10.02, 5.25], [1.59, 4.35, 0.11], [3.12, 7.72, 0.08], [2.41, 1.41, 6.9], [7.15, 2.38, 7.96], [0.28, 9.24, 0.82], [9.62, 5.04, 0.94], [4.71, 4.88, 2.1], [4.36, 2.05, 3.35], [7.21, 6.95, 1.76], [6.35, 0.64, 5.57]]}}, "density": {"method": "The volume that VASP's r²SCAN gave after the learned potential's quench.", "known_error": "Against 31 measured amorphous metals it was 3% high on average, and its root-mean-square error in a change was 9%.", "g_per_cm3": 8.08}, "resistivity": {"method": "Calculated by the Kubo–Greenwood formula, in r²SCAN without spin, by our plane-wave PAW DFT code, at 500 eV on a shifted 3×3×3 mesh. The formula's delta function is broadened to a half-width of 0.1 eV at 1/e of its height. The conductivity is averaged over the axes. The structure is VASP's relaxed one, with no thermal motion, so the temperature enters only by the Fermi function. Spin–orbit coupling, localisation beyond the cell, and a real sample's impurities, voids and surfaces are left out.", "known_error": "It narrowly missed our bar on 93 measured amorphous metals with under 40% of Mn, Fe and Co. It was about 10% low on average, and the root-mean-square error of the logarithm was 26% (32% among films), against 53% for one constant. By a split made afterwards, the 71 that are based on transition metals give 21% against 28%, with 83% of clearly different pairs in the right order, where our bar is 85%. All ten that measure over 300 µΩ cm came out at 0.4 to 0.7 of that. Only one of the 93 held nitrogen, and none was a boride or phosphide of an early transition metal.", "at_300_k_microohm_cm": 156.0, "at_other_broadenings_microohm_cm": {"0.05 eV": 145.0, "0.2 eV": 160.0, "0.4 eV": 160.0}, "notes_on_the_results": {"cautions": ["Among the checked alloys that were calculated at 100 to 200 µΩ cm, one constant did as well as this method (22%), so a small difference from another such alloy may not be real."]}}, "density_of_states": {"method": "Our sums over the same levels, in r²SCAN without spin, by our plane-wave PAW DFT code, each broadened by exp(−x²/s²) with s = 0.15 eV, and counting both spins.", "known_error": "It wasn't checked against measurements. A measured Sommerfeld coefficient is larger than the bare one, by the electrons' coupling to vibrations and spins.", "at_the_fermi_level_per_ev_and_atom": 0.74}, "run_times": ["r²SCAN ground state and Kubo–Greenwood sums in our DFT code (100 atoms): 269 s on 16 vCPUs (AMD EPYC)."]}